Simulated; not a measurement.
{"formula": "NaBaBO3", "space_group": "C2/m", "property": "dielectric response", "method": {"name": "r²SCAN perturbation theory, at 0 K", "program": "dft", "known_error": "In our tests against measurements, in r²SCAN, electronic permittivities of main-group and closed-shell compounds were typically 4% too high (65 crystals), and static ones under 20 were 4% off (85, mostly measured at room temperature)."}, "notes": ["The indices and the reflectance, at normal incidence, hold well below the gap and above the vibrations, and the polarisability is by Clausius and Mossotti's relation. A single permittivity is a mean over directions, and the single index and the reflectance follow from the mean electronic permittivity. The principal indices are listed lowest first, and the birefringence is their spread.", "Tensors have x along a and y in the plane of a and b, and a Born tensor is that of the atom at its site's listed position, with a row for each direction of the field. An element's sites are numbered in the structure's order.", "The listed frequencies are harmonic, at Γ and transverse, with each degenerate set given once. Stability away from Γ wasn't calculated.", "The remaining notes are on the crystal's structure and ground state.", "The gap in r²SCAN is typically 20 to 30% too narrow, by our tests."], "values": {"static_permittivity": 9.87, "electronic_permittivity": 2.96, "ionic_permittivity": 6.91, "refractive_index": 1.72, "principal_refractive_indices": [1.689, 1.735, 1.737], "birefringence": 0.049, "reflectance_below_the_gap": 0.07, "electronic_polarisability_Å3_per_formula_unit": 7.63, "static_permittivity_tensor": [[9.51, 0, 1.0], [0, 9.81, 0], [1.0, 0, 10.3]], "electronic_permittivity_tensor": [[2.99, 0, -0.06], [0, 3.02, 0], [-0.06, 0, 2.87]], "born_charges_e": [{"site": "Na1", "mean": 1.15, "tensor": [[1.22, 0, 0.03], [0, 1.13, 0], [0.01, 0, 1.09]]}, {"site": "Na2", "mean": 1.14, "tensor": [[1.16, 0, 0.02], [0, 1.21, 0], [0.01, 0, 1.04]]}, {"site": "Ba", "mean": 2.62, "tensor": [[2.69, 0, 0.07], [0, 2.67, 0], [0.13, 0, 2.51]]}, {"site": "B", "mean": 1.63, "tensor": [[2.07, 0, -0.65], [0, 2.23, 0], [-0.85, 0, 0.58]]}, {"site": "O1", "mean": -1.8, "tensor": [[-2.06, 0, 0.3], [0, -1.81, 0], [0.36, 0, -1.54]]}, {"site": "O2", "mean": -1.79, "tensor": [[-1.95, -0.1, 0.13], [-0.08, -2.13, 0.1], [0.18, 0.09, -1.31]]}], "infrared_active_frequencies_cm-1": [120, 148, 157, 163, 170, 185, 196, 208, 219, 240, 246, 267, 570, 584, 789, 910, 1229, 1229], "permittivity_that_each_adds": [0.57, 0.02, 0.83, 1.21, 1.2, 0.62, 0.47, 0.08, 0.15, 0.83, 0.56, 0.01, 0.03, 0.04, 0.03, 0.0, 0.12, 0.13], "other_optical_frequencies_cm-1": [83, 85, 108, 133, 181, 189, 205, 207, 248, 574, 586, 794, 911, 1220, 1224], "highest_polar_longitudinal_frequency_cm-1": 1312}, "structure": {"cell": {"a": 9.569, "b": 5.561, "c": 6.155, "beta": 99.03}, "sites": [["Na", "2a", 0, 0, 0], ["Na", "2c", 0, 0, 0.5], ["Ba", "4i", 0.3336, 0, 0.2571], ["B", "4i", 0.332, 0, 0.7485], ["O", "4i", 0.2016, 0, 0.8198], ["O", "8j", 0.1024, 0.2857, 0.2896]], "relaxed_in": "r²SCAN", "starting_structure": "a measured one from the Crystallography Open Database"}, "ground_state": {"method": "r²SCAN", "program": "dft", "energy_above_hull_meV_per_atom": 0, "magnetic_order": "none"}, "notes_on_the_results": {"notes": ["Of the 6.91 that the ions add to the mean permittivity, 1.21 comes from the vibration at 163 cm⁻¹ (kinetic energy 37% O, 29% Na and 26% Ba), 1.20 from that at 170 cm⁻¹ (67% Na and 26% O) and 0.83 from that at 240 cm⁻¹ (62% Na and 33% O). The lowest vibration that adds 0.1 or more is at 120 cm⁻¹ (43% Na, 31% Ba and 23% O), and adds 0.57. The polar vibrations' mean frequency, weighted by what each adds and taken over inverse squares, is 177 cm⁻¹.", "The lowest optical vibration's kinetic energy is 87% Ba and 10% O, and the highest one's 74% B and 26% O.", "The structure's symmetry forbids piezoelectricity."]}, "run_times": {"this_property": ["r²SCAN DFPT Γ-point phonons, permittivity and Born charges with their ground state (12 atoms, 48 k-points, further k-points of its own for the field's response): 16 s on 16 vCPUs (AMD EPYC)."]}}